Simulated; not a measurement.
{"formula": "Sr2YVO6", "space_group": "C2/m", "property": "phonon spectrum", "method": {"name": "harmonic phonons by finite displacements in r²SCAN", "program": "Our DFT code for the forces and phonopy 4.13 for the interpolation, with our own scripts for the force constants and sums", "known_error": "In our tests of r²SCAN, 11 of 136 crystals with a measured structure had an imaginary mode, and in 7 crystals whose lowest mode was at 20i to 73i cm⁻¹, VASP's lay within 9 cm⁻¹ of it."}, "notes": ["The force constants are from frozen waves at 6 distinct wavevectors, on a superlattice that is at least 11 Å across.", "The LO–TO splitting is from Born charges and ε∞ found by perturbation theory in our DFT code with r²SCAN.", "The zone's boundary is listed only where a wave doubles the cell.", "The dispersion's lines are in the reciprocal axes of the conventional cell, and run from Γ up to the wave that doubles the primitive cell. A point with * is interpolated, which is least sure for the lowest branches, and can make a real mode imaginary. At ζ = 0 the longitudinal modes have their shift for that direction. A mode with * that lies below the lowest calculated one may be the interpolation's own error.", "A negative frequency is an imaginary one.", "Wavevectors q are in the reciprocal axes of the conventional cell.", "The remaining notes are on the crystal's structure and ground state.", "The gap in r²SCAN is typically 20 to 30% too narrow, by our tests."], "caution": "Some of these results are doubtful; see the notes after them.", "structure": {"cell": {"a": 9.828, "b": 5.697, "c": 5.76, "beta": 125.08}, "sites": [["Sr", "4i", 0.2473, 0, 0.7393], ["Y", "2a", 0, 0, 0], ["V", "2d", 0, 0.5, 0.5], ["O", "4i", 0.2721, 0, 0.201], ["O", "8j", 0.039, 0.2677, 0.3118]], "relaxed_in": "r²SCAN", "starting_structure": "a calculated one from the Alexandria database"}, "values": {"has_imaginary_modes": true, "most_imaginary_frequency_cm-1": -57, "most_imaginary_at": "q = (1, 0, 0)", "highest_frequency_cm-1": 790, "optical_frequencies_at_gamma_cm-1": [73, 80, 94, 125, 132, 135, 145, 162, 166, 169, 188, 201, 222, 237, 287, 338, 343, 351, 419, 430, 443, 478, 484, 503, 504, 530, 788], "frequencies_at_zone_boundary_cm-1": {"q = (1, 0, 0)": [-57, 52, 67, 96, 118, 121, 122, 130, 142, 145, 195, 196, 201, 213, 236, 261, 287, 288, 372, 398, 398, 416, 465, 471, 489, 489, 492, 523, 673, 772], "q = (1, 0, 1/2)": [47, 75, 76, 85, 102, 109, 109, 165, 170, 190, 199, 206, 226, 233, 241, 255, 271, 300, 331, 340, 389, 416, 462, 477, 481, 482, 510, 517, 745, 768], "q = (1/2, 1/2, 0)": [52, 71, 90, 96, 111, 112, 137, 152, 169, 198, 203, 224, 227, 235, 250, 257, 266, 287, 339, 351, 397, 414, 449, 462, 474, 495, 509, 526, 743, 765], "q = (1/2, 1/2, 1/2)": [60, 68, 91, 100, 103, 117, 118, 121, 127, 162, 180, 192, 230, 232, 241, 245, 259, 295, 381, 391, 395, 400, 463, 480, 485, 492, 495, 511, 682, 768], "q = (0, 0, 1/2)": [61, 70, 79, 88, 99, 105, 124, 138, 158, 193, 196, 199, 229, 230, 242, 257, 270, 310, 328, 335, 394, 400, 470, 473, 477, 485, 513, 519, 742, 769]}, "dispersion_cm-1": {"(ζ, 0, 0)": {"ζ = 0": [0, 0, 0, 73, 80, 94, 132, 135, 145, 146, 166, 169, 188, 201, 222, 237, 275, 309, 338, 350, 419, 430, 443, 449, 478, 484, 504, 530, 710, 788], "ζ = 1/2*": [-56, 71, 82, 108, 113, 121, 124, 132, 151, 163, 181, 192, 212, 213, 230, 249, 265, 296, 350, 362, 417, 434, 452, 465, 486, 491, 509, 534, 710, 787], "ζ = 2/3*": [-60, 72, 77, 106, 107, 128, 136, 141, 153, 155, 184, 197, 209, 216, 220, 251, 277, 295, 357, 374, 412, 430, 458, 477, 481, 490, 504, 529, 698, 781], "ζ = 1": [-57, 52, 67, 96, 118, 121, 122, 130, 142, 145, 195, 196, 201, 213, 236, 261, 287, 288, 372, 398, 398, 416, 465, 471, 489, 489, 492, 523, 673, 772]}, "(0, ζ, 0)": {"ζ = 0": [0, 0, 0, 73, 80, 125, 132, 135, 136, 145, 162, 166, 188, 196, 222, 231, 287, 305, 343, 351, 419, 430, 438, 443, 478, 484, 503, 530, 714, 788], "ζ = 1/2*": [50, 62, 82, 96, 108, 119, 132, 142, 168, 169, 187, 217, 226, 233, 245, 270, 272, 273, 319, 353, 397, 420, 457, 460, 478, 484, 500, 518, 720, 761], "ζ = 1": [-57, 52, 67, 96, 118, 121, 122, 130, 142, 145, 195, 196, 201, 213, 236, 261, 287, 288, 372, 398, 398, 416, 465, 471, 489, 489, 492, 523, 673, 772]}, "(0, 0, ζ)": {"ζ = 0": [0, 0, 0, 73, 80, 94, 128, 132, 135, 145, 166, 169, 169, 201, 222, 237, 285, 308, 338, 349, 419, 430, 443, 459, 478, 484, 504, 514, 720, 788], "ζ = 1/4*": [27, 58, 89, 94, 109, 111, 123, 123, 137, 156, 164, 191, 202, 203, 221, 265, 295, 302, 322, 333, 411, 420, 458, 468, 474, 488, 510, 514, 725, 785], "ζ = 1/2": [61, 70, 79, 88, 99, 105, 124, 138, 158, 193, 196, 199, 229, 230, 242, 257, 270, 310, 328, 335, 394, 400, 470, 473, 477, 485, 513, 519, 742, 769]}}, "density_of_states": {"bin_width_cm-1": 40, "percent_of_modes": [1, 7, 12, 10, 9, 10, 8, 4, 5, 4, 4, 8, 11, 1, 0, 0, 0, 2, 1, 3], "percent_imaginary": 0.4}, "mean_frequency_cm-1": null, "zero_point_energy_meV_per_atom": null, "vibrational_entropy_J_per_K_mol_atoms": null, "isochoric_heat_capacity_J_per_K_mol_atoms": null}, "ground_state": {"method": "r²SCAN", "program": "our DFT code", "energy_above_hull_meV_per_atom": 117, "magnetic_order": "none"}, "notes_on_the_results": {"notes": ["There are imaginary modes at 1 of the 6 wavevectors that were calculated. The lowest calculated mode is 57i cm⁻¹ at the zone-boundary point q = (1, 0, 0). It has 52% of its kinetic energy on O and 48% on Sr. O moves furthest. So the crystal would distort at 0 K, unless zero-point motion prevents it. Heat can make such a structure stable, which harmonic phonons can't show.", "The optical frequencies at Γ are without the shift of the longitudinal modes, which takes none above the highest.", "The sums over the modes don't count as values, since they need every mode to be real. With every imaginary mode, which is 0.4% of all, taken as a real one of the same size, the sums over the zone give a mean frequency of 298 cm⁻¹, a zero-point energy of 55.4 meV per atom, and at 298 K an entropy of 24.1 and a heat capacity of 20.4 J/(K·mol of atoms). The lowest gap in the spectrum runs from 534 to 673 cm⁻¹."]}, "run_times": {"this_property": ["Our DFT code, r²SCAN single point, 23 runs (10 atoms, 192 k-points): 22 to 52 s each on 4 vCPUs (Intel Xeon), summing to 14 min.", "Our DFT code, r²SCAN single point, 62 runs (20 atoms, 96 k-points): 7 to 37 s each on 16 vCPUs, summing to 16 min.", "Our DFT code, r²SCAN DFPT permittivity and Born charges with their ground state (10 atoms, 5×5×5 k-mesh, further k-points of its own for the field's response): 20 s on 16 vCPUs (Intel Xeon).", "phonopy, phonon spectrum and thermal properties from given force constants (10 atoms): 5 s on 4 vCPUs (AMD EPYC).", "phonopy, phonon density of states from given force constants (10 atoms): 3 s on 4 vCPUs (AMD EPYC).", "phonopy, phonon dispersion from given force constants (10 atoms): 1 s on 4 vCPUs (AMD EPYC).", "Together these used 5.2 vCPU-hours."]}}